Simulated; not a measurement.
{"molecule": "c-C6H12", "what": "The cross section and rate for the ionisation of cyclohexane by electrons, with its polarisability, in the gas", "formula": "C6H12", "smiles": "C1CCCCC1", "about": "Each species is calculated as one molecule in vacuum, in its lowest form found. Molecules are chosen to fill series, and some have never been made.", "series": ["The ions of alkanes, in the gas"], "method": {"structure": "The lowest form found of the neutral, a singlet, from starts that the learned potential OrbMol-v2 proposed. It was relaxed in ωB97X-D3(BJ), in PySCF.", "cross_section": "The binary-encounter-Bethe (BEB) model of Kim and Rudd (Phys. Rev. A 50, 3954), a formula with no fitted constant, on the binding and kinetic energies of Hartree–Fock orbitals from PySCF 2.15.1. Those are in def2-TZVP. The level with the largest share (99%) of the orbital that ωB97X-D3(BJ)'s ion lacks is moved to ωB97M-V's vertical ionisation energy, as is any that lies above that, and the others keep Hartree–Fock's energies, which are often too deep. The rates depend strongly on those levels, so they're rougher than the peak. It's the total over all the ions that a collision gives, but leaves out excitation followed by autoionisation. Orbitals of like energies are listed together.", "on_G₀W₀'s_levels": "The same sum, on ωB97X-D3(BJ)'s orbitals in that basis, with their binding energies from PySCF's G₀W₀ (density-fitted, by analytic continuation), and with no level moved. Each estimates a band of the photoelectron spectrum, without spin–orbit coupling, though beyond about 20 eV a real band often breaks up into satellites. Levels that DFT puts deeper than 40 eV only keep DFT's energies, and are marked so. A level's make-up is Löwdin's, in the free atoms' orbitals.", "dipole_and_polarisability": "ωB97M-V without its VV10 term, in PySCF, with all electrons in x2c-TZVPPall and diffuse functions. The polarisability is the electronic part alone, from the dipole in small static fields."}, "checks_against_measurements": ["On 13 measured peak cross sections of main-group molecules (etchants, CO2 and halides of Si, Ga, Ge and Sn), BEB on Hartree–Fock's levels is off by a mean of 1.54 Å² (20.6%), and it misses the limits that were set beforehand (20% in values, 50% in their differences, and 85% of those with the right sign). Its mean signed error is -9.8%, and its largest is 3.71 Å². Its differences between related molecules are 38% off, and 10 of the 11 that are clearly not zero have the right sign. On those 13, BEB on G₀W₀'s levels is off by 22.7%, and misses the limits too. On 7 more (alcohols, oxides of nitrogen and C2H2), which are too few to judge, the two are off by 12.5% and 20.6%, or 16.1% and 19.5% with a rough value for SiMe4.", "The rates, and the cross sections away from the peak, aren't checked.", "On 240 measured photoelectron bands up to 20 eV, of 50 small closed-shell molecules with no metal (matched in order), G₀W₀ is off by a mean of 0.24 eV (1.6%) and at most 1.0 eV, which passes the limit of 3% that was set beforehand. On 58 measured first bands of closed shells, many with heavy atoms, G₀W₀ is off by a mean of 0.15 eV (1.3%) and at most 0.5 eV, which passes the limit of 3% that was set beforehand. Radicals' aren't checked.", "On 16 measured polarisabilities (of hydrides, halides, three metallocenes and OsO4), ωB97M-V is off by a mean of 0.31 Å³ (3.6%), which passes the limit of 6% that was set beforehand, as do its trends. Its mean signed error is -2.2%, and its largest is 0.93 Å³. Its differences between related molecules are 11% off, and 23 of the 23 that are clearly not zero have the right sign."], "vertical_ionisation_energy_eV": {"ωB97M-V": 10.52, "PBE0-D3(BJ)": 10.21, "r²SCAN-D4": 9.95, "B2GP-PLYP-D3(BJ)": 10.43, "CCSD(T)": 10.7}, "Hartree–Fock_orbitals_[binding_eV,kinetic_eV,electrons]": [[11.6, 35.9, 4, "moved to the ionisation energy"], [12.2, 28.8, 2], [13.0, 30.2, 4], [13.9, 35.6, 2], [14.2, 30.4, 4], [16.2, 26.2, 6], [17.5, 24.1, 2], [20.3, 29.4, 2], [22.4, 35.6, 4], [27.1, 36.4, 4], [30.2, 33.6, 2], [305.1, 435.9, 12]], "BEB_cross_section_Å²": {"12 eV": 0.328, "15 eV": 1.68, "20 eV": 5.03, "30 eV": 10.2, "50 eV": 14.6, "70 eV": 15.6, "100 eV": 15.2, "200 eV": 12.0, "500 eV": 7.01, "1000 eV": 4.24}, "its_peak": {"eV": 75, "Å²": 15.6}, "BEB_rate_coefficient_for_Maxwellian_electrons_m³_per_s": {"kT = 2 eV": {"value": 2.5e-16, "with_the_methods'_highest_and_lowest_ionisation_energies": [2.3e-16, 3.2e-16]}, "kT = 3 eV": {"value": 2.4e-15, "with_the_methods'_highest_and_lowest_ionisation_energies": [2.3e-15, 2.8e-15]}, "kT = 5 eV": {"value": 1.8e-14, "with_the_methods'_highest_and_lowest_ionisation_energies": [1.7e-14, 1.9e-14]}, "kT = 10 eV": {"value": 1e-13, "with_the_methods'_highest_and_lowest_ionisation_energies": [9.9e-14, 1e-13]}}, "on_G₀W₀'s_levels": {"G₀W₀_levels_[binding_eV,kinetic_eV,electrons,make-up]": [[10.9, 36.7, 4, "72% C 2p, 26% H 1s"], [11.6, 29.3, 2, "51% H 1s, 47% C 2p"], [12.3, 30.7, 4, "58% C 2p, 40% H 1s"], [12.9, 36.1, 2, "97% C 2p"], [13.3, 31.4, 4, "71% C 2p, 25% H 1s"], [15.1, 27.0, 6, "64% C 2p, 30% H 1s"], [16.3, 24.5, 2, "69% C 2p, 25% H 1s"], [18.5, 29.3, 2, "43% C 2p, 33% H 1s"], [20.0, 36.5, 4, "37% C 2s, 35% C 2p"], [23.6, 37.3, 4, "57% C 2s, 22% H 1s"], [26.0, 34.2, 2, "66% C 2s, 21% H 1s"], [279.2, 435.5, 12, "99% C 1s", "DFT's"]], "BEB_cross_section_Å²": {"12 eV": 0.262, "15 eV": 2.0, "20 eV": 5.87, "30 eV": 11.6, "50 eV": 16.2, "70 eV": 17.1, "100 eV": 16.6, "200 eV": 13.0, "500 eV": 7.54, "1000 eV": 4.55}, "its_peak": {"eV": 72, "Å²": 17.1}, "BEB_rate_coefficient_for_Maxwellian_electrons_m³_per_s": {"kT = 2 eV": 2.8e-16, "kT = 3 eV": 2.8e-15, "kT = 5 eV": 2e-14, "kT = 10 eV": 1.1e-13}, "agreement": "Its first level, at 10.89 eV, is 4% above ωB97M-V's vertical ionisation energy. Its peak is 10% above that on Hartree–Fock's levels, and its rate at kT = 3 eV is 15% above theirs."}, "in_ωB97M-V": {"dipole_moment_D": 0.0, "mean_polarisability_Å³": 10.7}, "atoms_in_ωB97X-D3(BJ)_Å": "C 0.000 0.000 0.000; C -1.441 0.102 0.511; C -2.152 -1.254 0.449; C -1.367 -2.331 1.205; C 0.074 -2.433 0.693; C 0.785 -1.077 0.756; H 0.507 0.976 0.085; H -0.015 -0.253 -1.076; H -1.429 0.455 1.559; H -2.001 0.856 -0.067; H -3.175 -1.170 0.853; H -2.257 -1.559 -0.609; H -1.351 -2.079 2.281; H -1.874 -3.307 1.119; H 0.062 -2.786 -0.354; H 0.634 -3.187 1.271; H 0.890 -0.772 1.814; H 1.808 -1.161 0.352", "run_times": ["ωB97X-D3(BJ) relaxations of a neutral species, with its vibrations, and its single points in four functionals and with spin–orbit coupling, and its ions at that structure, its Hartree–Fock orbitals and its dipole in small fields, in PySCF (18 atoms): 320 s on 8 vCPUs (AMD EPYC).", "ωB97X-D3(BJ) single points of a neutral and its cation, with the neutral's Hartree–Fock orbitals and G0W0 levels, in PySCF (18 atoms): 61 s on 4 vCPUs (AMD EPYC)."]}